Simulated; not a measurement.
{"formula": "Ca2Zn3GaAl4", "space_group": "P-4m2", "property": "Bader charges", "method": {"name": "r²SCAN, with Bader's analysis of the density", "program": "our DFT code", "known_error": "In our tests on over 100 crystals, our DFT code's and VASP's mean charges of an element differed by 0.01 e in the median, and by about 0.3 e at most, in perchlorates, where our DFT code's match a calculation with all the electrons."}, "notes": ["Sites are numbered by element in the order of the structure's list, and are given only where an element's atoms differ by 0.05 e or more.", "A Bader charge is not an oxidation state: in a salt it's usually smaller, and in an alloy it also counts how the atoms share the space.", "Our own script averages the atoms' charges, and gives any maximum of the density on a bond between two like atoms of a non-metal or metalloid to those atoms.", "Electrons between the atoms, as in an electride, count as an atom's unless the density has a maximum there."], "structure": {"cell": {"a": 4.153, "c": 11.208}, "sites": [["Ca", "2g", 0, 0.5, 0.2522], ["Zn", "1a", 0, 0, 0], ["Zn", "2g", 0, 0.5, 0.6391], ["Ga", "1b", 0.5, 0.5, 0], ["Al", "1c", 0.5, 0.5, 0.5], ["Al", "1d", 0, 0, 0.5], ["Al", "2g", 0, 0.5, 0.8611]], "relaxed_in": "r²SCAN", "starting_structure": "a calculated one from the Alexandria database"}, "values": {"mean_charges_e": {"Ca": 1.37, "Zn": -1.45, "Ga": -1.24, "Al": 0.71}, "charges_of_unlike_sites_e": {"Zn1": -0.78, "Zn2": -1.79}, "mean_basin_volumes_Å3": {"Ca": 14.5, "Zn": 25.6, "Ga": 25.8, "Al": 15.4}}, "ground_state": {"method": "r²SCAN", "program": "our DFT code", "energy_above_hull_meV_per_atom": 49, "magnetic_order": "none"}, "run_times": {"this_property": ["Our DFT code, r²SCAN single point with Bader charges (10 atoms, 432 k-points): 22 s on 4 vCPUs (AMD EPYC)."]}}